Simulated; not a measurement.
{"series": "N on Se in 2H-WSe₂", "what_changes": "the dopant's concentration, and with it the shape of its ordered array", "about": "These values are gathered from the members' own records, and the series may have further members that aren't given here. A pair of members is compared in the methods that have both. The methods disagree on it if two put it in opposite orders, each by more than any stated margin, and it's otherwise too close to tell if one is within that margin. Signs are counted likewise. A percentage is null where the mean size is within the margin. Agreement between methods doesn't show that they're right.", "quantities": [{"quantity": "the gap between the cell's own filled and empty bands, at the undoped lattice, in eV", "methods_and_checks": ["Plane-wave PAW calculations in VASP 6.6.1 (our patched build) of ordered supercells with the undoped lattice, on r²SCAN's structures (with rVV10 in a layered host), with no spin–orbit coupling. Our own script unfolds their bands onto the host's. It's over the k-points that were run, and counts the dopant's own bands. It's negative where they overlap, and isn't given where the carriers are clearly free or a band is partly filled."], "members": [{"member": "1% of the Se sites (3.2×10²⁰ cm⁻³)", "note": "In r²SCAN, TASK and LAK it has a moment. In r²SCAN, TASK and LAK its carriers are neither clearly free nor clearly bound. In r²SCAN, TASK and LAK a band edge isn't well defined.", "LAK": 0.048}, {"member": "1.56% of the Se sites (5.0×10²⁰ cm⁻³)", "note": "In r²SCAN, TASK and LAK it has a moment. In r²SCAN, TASK and LAK its carriers are neither clearly free nor clearly bound. In r²SCAN, TASK and LAK a band edge isn't well defined.", "LAK": 0.001}, {"member": "2.08% of the Se sites (6.7×10²⁰ cm⁻³)", "note": "In LAK it has a moment. In r²SCAN, TASK and LAK its carriers are neither clearly free nor clearly bound. In r²SCAN, TASK and LAK a band edge isn't well defined."}, {"member": "6.25% of the Se sites (2.0×10²¹ cm⁻³)", "note": "In HSE06, r²SCAN, TASK and LAK its carriers are neither clearly free nor clearly bound. In HSE06, r²SCAN, TASK and LAK a band edge isn't well defined."}]}, {"quantity": "the lattice's mean linear strain over the dopants' density, in Å³", "methods_and_checks": ["r²SCAN+rVV10 in VASP 6.6.1 (our patched build): the stress of an ordered supercell, relaxed at the undoped lattice, over the host's stiffness. Against measured lattices, for 17 dopants in Si, Ge, diamond, GaAs, GaSb and two oxides, the median error in the strain over the dopants' density was 0.25 Å³, or 9%, with every sign right, which passed our check. In those oxides, Nb's in SrTiO₃ was 1% too large, and Sn's in In₂O₃ 37% too small. It has no layered host."], "members": [{"member": "1% of the Se sites (3.2×10²⁰ cm⁻³)", "note": "In r²SCAN, TASK and LAK it has a moment. In r²SCAN, TASK and LAK its carriers are neither clearly free nor clearly bound. In r²SCAN, TASK and LAK a band edge isn't well defined.", "r²SCAN+rVV10": -2.77}, {"member": "1.56% of the Se sites (5.0×10²⁰ cm⁻³)", "note": "In r²SCAN, TASK and LAK it has a moment. In r²SCAN, TASK and LAK its carriers are neither clearly free nor clearly bound. In r²SCAN, TASK and LAK a band edge isn't well defined.", "r²SCAN+rVV10": -2.78}, {"member": "2.08% of the Se sites (6.7×10²⁰ cm⁻³)", "note": "In LAK it has a moment. In r²SCAN, TASK and LAK its carriers are neither clearly free nor clearly bound. In r²SCAN, TASK and LAK a band edge isn't well defined.", "r²SCAN+rVV10": -2.86}, {"member": "6.25% of the Se sites (2.0×10²¹ cm⁻³)", "note": "In HSE06, r²SCAN, TASK and LAK its carriers are neither clearly free nor clearly bound. In HSE06, r²SCAN, TASK and LAK a band edge isn't well defined.", "r²SCAN+rVV10": -2.19}]}, {"quantity": "the strain across c over the dopants' density, in Å³", "methods_and_checks": ["r²SCAN+rVV10 in VASP 6.6.1 (our patched build): the stress of an ordered supercell, relaxed at the undoped lattice, over the host's stiffness. Against measured lattices, for 17 dopants in Si, Ge, diamond, GaAs, GaSb and two oxides, the median error in the strain over the dopants' density was 0.25 Å³, or 9%, with every sign right, which passed our check. In those oxides, Nb's in SrTiO₃ was 1% too large, and Sn's in In₂O₃ 37% too small. It has no layered host."], "members": [{"member": "1% of the Se sites (3.2×10²⁰ cm⁻³)", "note": "In r²SCAN, TASK and LAK it has a moment. In r²SCAN, TASK and LAK its carriers are neither clearly free nor clearly bound. In r²SCAN, TASK and LAK a band edge isn't well defined.", "r²SCAN+rVV10": -2.93}, {"member": "1.56% of the Se sites (5.0×10²⁰ cm⁻³)", "note": "In r²SCAN, TASK and LAK it has a moment. In r²SCAN, TASK and LAK its carriers are neither clearly free nor clearly bound. In r²SCAN, TASK and LAK a band edge isn't well defined.", "r²SCAN+rVV10": -2.96}, {"member": "2.08% of the Se sites (6.7×10²⁰ cm⁻³)", "note": "In LAK it has a moment. In r²SCAN, TASK and LAK its carriers are neither clearly free nor clearly bound. In r²SCAN, TASK and LAK a band edge isn't well defined.", "r²SCAN+rVV10": -2.84}, {"member": "6.25% of the Se sites (2.0×10²¹ cm⁻³)", "note": "In HSE06, r²SCAN, TASK and LAK its carriers are neither clearly free nor clearly bound. In HSE06, r²SCAN, TASK and LAK a band edge isn't well defined.", "r²SCAN+rVV10": -3.22}]}, {"quantity": "the strain along c over the dopants' density, in Å³", "methods_and_checks": ["r²SCAN+rVV10 in VASP 6.6.1 (our patched build): the stress of an ordered supercell, relaxed at the undoped lattice, over the host's stiffness. Against measured lattices, for 17 dopants in Si, Ge, diamond, GaAs, GaSb and two oxides, the median error in the strain over the dopants' density was 0.25 Å³, or 9%, with every sign right, which passed our check. In those oxides, Nb's in SrTiO₃ was 1% too large, and Sn's in In₂O₃ 37% too small. It has no layered host."], "members": [{"member": "1% of the Se sites (3.2×10²⁰ cm⁻³)", "note": "In r²SCAN, TASK and LAK it has a moment. In r²SCAN, TASK and LAK its carriers are neither clearly free nor clearly bound. In r²SCAN, TASK and LAK a band edge isn't well defined.", "r²SCAN+rVV10": -2.47}, {"member": "1.56% of the Se sites (5.0×10²⁰ cm⁻³)", "note": "In r²SCAN, TASK and LAK it has a moment. In r²SCAN, TASK and LAK its carriers are neither clearly free nor clearly bound. In r²SCAN, TASK and LAK a band edge isn't well defined.", "r²SCAN+rVV10": -2.41}, {"member": "2.08% of the Se sites (6.7×10²⁰ cm⁻³)", "note": "In LAK it has a moment. In r²SCAN, TASK and LAK its carriers are neither clearly free nor clearly bound. In r²SCAN, TASK and LAK a band edge isn't well defined.", "r²SCAN+rVV10": -2.89}, {"member": "6.25% of the Se sites (2.0×10²¹ cm⁻³)", "note": "In HSE06, r²SCAN, TASK and LAK its carriers are neither clearly free nor clearly bound. In HSE06, r²SCAN, TASK and LAK a band edge isn't well defined.", "r²SCAN+rVV10": -0.13}]}]}